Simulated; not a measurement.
{"formula": "YPt2Ge2", "space_group": "C2/m", "property": "optical response and colour of a metal", "method": {"name": "r²SCAN", "program": "dft", "known_error": "In our tests on 21 metals, its reflectance near 633 nm missed the measured one by 4 percentage points in the median, but by 19 to 28 in copper, TiN and AuAl₂, and in an earlier test by 38 in VN."}, "notes": ["The spectrum is that of independent particles, without local fields or spin–orbit coupling. The free electrons' damping isn't calculated, but taken as 0.1 eV. The transitions between bands are smeared by 0.1 eV, and their lifetimes, which would smooth peaks and dips, are left out.", "A reflectance is a flat surface's at normal incidence, and the colour is that of its mirror reflection in daylight. They and ε are means over polarisations. The film is free-standing and has that mean ε, and the sunlight is AM1.5G. The sphere is far smaller than the wavelength, and a value for a range is a mean over photon energy.", "The lowest plasmon is taken as the first energy at which ε₁ rises through zero with an ε₂ under 2, or under 5 if that zero is sharp. The strongest peak of energy loss can lie far higher. Over 8 eV ε₁ often grazes zero, so the plasmon can be many eV wide, and another zero could have counted. Its energy hasn't been tested against measurement."], "structure": {"cell": {"a": 5.668, "b": 6.836, "c": 5.466, "beta": 118.47}, "sites": [["Y", "2a", 0, 0, 0], ["Pt", "4h", 0, 0.216, 0.5], ["Ge", "4i", 0.4031, 0, 0.7392]], "relaxed_in": "r²SCAN", "starting_structure": "a calculated one from the Alexandria database"}, "values": {"unscreened_plasma_energy_of_free_electrons_eV": 4.89, "least_unscreened_plasma_energy_over_polarisations_eV": 4.2, "polarisation_of_plasmon_and_onset": "in the direction in which the crystal conducts best", "lowest_plasmon_eV": 15.08, "interband_onset_eV": null, "reflectance_percent": {"450 nm": 42, "550 nm": 47, "633 nm": 54, "650 nm": 55}, "permittivity_at_633_nm": {"ε1": -1.2, "ε2": 16}, "interband_ε2": {"0.5 eV": 25, "0.75 eV": 23, "1 eV": 26, "1.25 eV": 21, "1.5 eV": 17, "2 eV": 15, "3 eV": 12, "5 eV": 8.6}, "plasmonic_quality_−ε1/ε2_at_633_nm": 0.08, "colour_CIELAB": {"L*": 75, "a*": 3, "b*": 7, "C*": 7}, "sunlight_absorbed_by_an_opaque_piece_percent": 45, "daylight_through_a_10_nm_film_percent": 33, "width_of_hyperbolic_range_eV": 0.0, "absorption_of_a_small_sphere_in_water_um2_per_um3": {"400 to 700 nm": 18, "700 to 1350 nm": 5.8}, "mean_interband_ε2_from_800_to_2500_nm": 23}, "ground_state": {"method": "r²SCAN", "program": "dft", "energy_above_hull_meV_per_atom": 38, "magnetic_order": "none"}, "notes_on_the_results": {"notes": ["The free electrons' plasma energy is 4.89 eV (6.0 perpendicular to the ab plane, 4.3 along b and 4.2 along a). The plasmon is given for light polarised in the direction in which the crystal conducts best. That polarisation's ε₁ first rises through zero at 2.62 eV, but with an ε₂ of 7.0 that is too damped to count as a plasmon. The lowest zero that is sharp, or has little loss, is the plasmon at 15.08 eV.", "Up to 8 eV, the mean ε₂ of the transitions between bands has a local peak of 27 at 1.0 eV. For light polarised in the direction in which the crystal conducts best, the ε₂ of the transitions between bands is already over 1 at 0.3 eV, the lowest energy that is looked at, so no onset is given. A clear window, in which it stays under 1 just above the plasmon, is looked for only where the plasmon lies under 5 eV.", "At 633 nm, by axis, ε is −6.8 + 11i nearly perpendicular to the ab plane, −2.8 + 19i along b and 5.9 + 17i at 7° from a. Depending on the polarisation, the reflectance runs from 47 to 58%, a contrast of 11 points.", "The absorption of a small sphere of it in water has no strong, clear peak between 0.5 and 5 eV, but rises to 47 μm² per μm³ by 5 eV. The sphere's plasmon needs ε₁ near −3.5 and a small ε₂.", "From 0.78 eV to 2.63 eV, ε₁ is negative for one polarisation and positive for another, and that is the widest of several such stretches. But to count as hyperbolic it has to be larger in size than ε₂ in both, and no such range is 0.05 eV wide. Within that stretch it comes nearest at 1.50 eV, where ε is −12 + 16i nearly perpendicular to the ab plane and 10 + 16i at 6° from a.", "The remaining notes are on the crystal's structure and ground state.", "The crystal lies 38 meV per atom above another structure of this formula, one built by analogy with a form of LaPt₂Ge₂, in space group P2_1/c."]}, "run_times": {"this_property": ["r²SCAN single point with independent-particle optics (5 atoms, 800 k-points, 82 bands, k·p interpolation between the k-points): 2.3 min on 4 vCPUs (Intel Xeon)."]}}